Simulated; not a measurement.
{"formula": "RbPO2F2", "space_group": "Pnma", "property": "Seebeck coefficient against doping and temperature", "of": {"carriers": "holes"}, "method": {"name": "Boltzmann equation at a constant relaxation time, on HSE06's bands with spin–orbit coupling, as our own script fitted them to its levels and r²SCAN's", "program": "The DFT code and BoltzTraP2 26.3.1", "known_error": "In our only tests with gaps over 1 eV in r²SCAN, on three oxides and TiCoSb, whose gaps reach 2.2 eV, it fell short of all 14 measured coefficients, typically by a third."}, "notes": ["BoltzTraP2 interpolated the bands from 80 k-points that symmetry leaves distinct, and misses further points near the edges by about 1 meV.", "Each mass is that of one parabolic band with as many holes and the same conductivity or Seebeck coefficient.", "The values without an axis are for grains of all orientations side by side.", "While one sign of carrier conducts, the coefficient depends on how the relaxation time changes with energy, and not on its length. The second set of values has scattering in proportion to the density of states, which in doped crystals missed measurements by more, nearly always falling short, and sometimes had the wrong sign.", "Doping only moves the Fermi level in the static crystal's bands, which is crude at 10²¹ per cm³. Phonon drag and polarons are left out, and whether the crystal can be so doped or so heated isn't calculated.", "The remaining notes are on the crystal's structure and ground state.", "The gap in r²SCAN is typically 20 to 30% too narrow, by our tests."], "caution": "Some of these results are doubtful; see the notes after them.", "structure": {"cell": {"a": 7.932, "b": 6.562, "c": 7.727}, "sites": [["Rb", "4c", 0.1347, 0.25, 0.1415], ["P", "4c", 0.117, 0.25, 0.6836], ["O", "8d", 0.1165, 0.0529, 0.7757], ["F", "4c", 0.2677, 0.25, 0.5506], ["F", "4c", 0.4712, 0.25, 0.955]], "relaxed_in": "r²SCAN", "starting_structure": "a measured one from the Crystallography Open Database"}, "values": {"net_doping_per_cm3": [1e+18, 1e+19, 1e+20, 1e+21], "seebeck_coefficient_microvolt_per_K": {"300 K": [775, 576, 378, 177], "600 K": [810, 611, 413, 211], "900 K": [829, 630, 432, 230]}, "seebeck_coefficient_with_scattering_by_density_of_states_microvolt_per_K": {"300 K": [754, 556, 357, 158], "600 K": [797, 599, 400, 199], "900 K": [820, 622, 423, 222]}, "seebeck_coefficient_by_axis_microvolt_per_K": {"a": {"300 K": [812, 614, 416, 219], "600 K": [846, 647, 449, 248], "900 K": [866, 668, 469, 269]}, "b": {"300 K": [776, 577, 378, 176], "600 K": [805, 606, 408, 205], "900 K": [822, 624, 425, 223]}, "c": {"300 K": [766, 567, 369, 167], "600 K": [809, 611, 412, 212], "900 K": [828, 630, 431, 230]}}, "conductivity_over_relaxation_time_1e18_per_ohm_m_s": {"300 K": [0.0019, 0.019, 0.19, 1.7], "600 K": [0.001, 0.01, 0.1, 0.94], "900 K": [0.00067, 0.0066, 0.066, 0.61]}, "conductivity_over_relaxation_time_by_axis_1e18_per_ohm_m_s": {"a": {"300 K": [0.00038, 0.0038, 0.038, 0.36], "600 K": [0.00027, 0.0027, 0.027, 0.26], "900 K": [0.00021, 0.0021, 0.021, 0.2]}, "b": {"300 K": [0.0036, 0.036, 0.35, 3.2], "600 K": [0.0019, 0.019, 0.19, 1.7], "900 K": [0.0012, 0.012, 0.12, 1.1]}, "c": {"300 K": [0.0019, 0.019, 0.18, 1.6], "600 K": [0.00096, 0.0096, 0.095, 0.87], "900 K": [0.00062, 0.0062, 0.061, 0.57]}}, "fermi_level_below_the_valence_band_top_eV": {"300 K": [-0.19, -0.13, -0.07, -0.01], "600 K": [-0.43, -0.31, -0.19, -0.06], "900 K": [-0.68, -0.5, -0.32, -0.13]}, "conductivity_mass_in_electron_masses": {"300 K": [14, 14, 15, 16], "600 K": [27, 27, 28, 30], "900 K": [42, 42, 43, 46]}, "seebeck_mass_in_electron_masses": {"300 K": [8.8, 8.8, 8.7, 7.8], "600 K": [5.8, 5.8, 5.7, 5.3], "900 K": [4.5, 4.5, 4.4, 4.1]}, "highest_power_factor_over_relaxation_time_1e10_W_per_m_K2_s": {"300 K": 5.5, "600 K": 4.2, "900 K": 3.3}, "doping_at_that_power_factor_per_cm3": {"300 K": 8e+20, "600 K": 1e+21, "900 K": 1e+21}, "seebeck_coefficient_at_that_power_factor_microvolt_per_K": {"300 K": 194, "600 K": 211, "900 K": 230}, "gap_of_these_bands_eV": 7.3}, "ground_state": {"method": "r²SCAN", "program": "dft", "energy_above_hull_meV_per_atom": 0, "magnetic_order": "none"}, "notes_on_the_results": {"notes": ["The holes are so heavy that they may hop rather than move in bands, which the calculation assumes.", "The bands are r²SCAN's, corrected by a fit to HSE06's own levels at 38 k-points. Near the edges the fit misses a point that is left out of it by about 1 meV, on average.", "The bands have a gap of 7.30 eV, against a gap of 6.17 eV in r²SCAN with spin–orbit coupling.", "Within 0.3 eV of their top, the valence bands have maxima at the zone-boundary point k = (0.5, 0, 0.5) (one valley, shared by 2 bands) and at the zone-boundary point k = (0.5, 0, 0) (one valley, 0.13 eV lower). Here k is in the reciprocal axes of the conventional cell. Valleys with a barrier of under 15 meV between them count as one.", "The highest power factor is sought among the dopings of 10¹⁷ to 10²¹ per cm³ that give the coefficient the carriers' own sign, and leave the Fermi level within 0.5 eV of the gap. At 600 and 900 K it is still rising at one of those limits."]}, "run_times": {"this_property": ["r²SCAN+SOC single point with band energies, 4 runs (24 atoms, 24 k-points): from 17 s (bands at 8 k-points) to 59 s (bands at 61 k-points) on 16 vCPUs (AMD EPYC), summing to 2.3 min.", "Gaussian-process model of a hybrid's correction to the bands, 3 runs: 1 to 2 s each on 4 vCPUs (AMD EPYC), summing to 4 s.", "HSE06+SOC single point with band energies, 5 runs (24 atoms, 3×3×3 k-mesh, bands at 6 k-points, light settings): 92 to 98 s each on 32 vCPUs (AMD EPYC), summing to 7.9 min.", "BoltzTraP2, band interpolation and Boltzmann transport (24 atoms, 11 bands, 80 irreducible k-points): 3 s on 4 vCPUs (AMD EPYC).", "BoltzTraP2, band interpolation and search for valleys (24 atoms, 11 bands, 80 irreducible k-points): 2 s on 4 vCPUs (AMD EPYC).", "Together these used 4.8 vCPU-hours."]}}